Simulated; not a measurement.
{"formula": "Sr2CaSb2", "space_group": "P-3m1", "property": "large polarons", "method": {"name": "r²SCAN+rVV10, by Fröhlich's model and Feynman's solution of it, from the band masses, the Born charges and the vibrations at Γ, with the response to a field in r²SCAN", "program": "dft", "known_error": "In our tests on six simple semiconductors and halides, the electrons' coupling lay within 20% of the value that follows from measurements in five (listed by Devreese, arXiv:cond-mat/0004497) and was half of it in CuCl (whose measured phonon we took from memory), and holes, edges of d or f bands and compounds of Pb, Bi or Po weren't tested."}, "notes": ["Spin–orbit coupling is left out. Where an edge is made of the levels of Sb, other than s levels, it can change that carrier's mass severalfold, and the other values change with the mass.", "Masses are in electron masses, at the polar phonons' energy from each band edge, and α is the Fröhlich coupling. The model leaves out short-range forces, which can trap a carrier whatever its α.", "The remaining notes are on the crystal's structure and ground state.", "Without spin–orbit coupling, a narrow gap in r²SCAN+rVV10 of a compound of Sb, Te, Hg or Tl can be too wide as well as too narrow."], "caution": "Some of these results are doubtful; see the notes after them.", "values": {"electron_frohlich_coupling": 0.929, "electron_polaron_binding_meV": 19, "electron_polaron_mass_m_e": 0.48, "hole_frohlich_coupling": 0.972, "hole_polaron_binding_meV": 20, "hole_polaron_mass_m_e": 0.42, "mean_longitudinal_polar_phonon_meV": 20}, "structure": {"cell": {"a": 5.47, "c": 7.009}, "sites": [["Sr", "2d", "1/3", "2/3", 0.3087], ["Ca", "1a", 0, 0, 0], ["Sb", "2d", "1/3", "2/3", 0.794]], "relaxed_in": "r²SCAN+rVV10", "starting_structure": "a guess, made by putting other elements into another crystal's structure, and relaxing or resizing it with learned potentials"}, "ground_state": {"method": "r²SCAN+rVV10", "program": "dft", "energy_above_hull_meV_per_atom": 70, "magnetic_order": "none"}, "notes_on_the_results": {"notes": ["ε∞ is 8.32 and ε₀ is 15.7, and 1/ε∞ − 1/ε₀, as a mean over directions, is 0.0564. The longitudinal polar modes that screen most lie between 17 and 22 meV.", "Electrons, at K: the conductivity mass is 0.40, and α uses ⟨√m⟩² = 0.41. Summed over the polar modes, α is 0.93, and with a mean phonon of 20 meV the length √(ħ/2mω) is 21.5 Å. The polaron is bound by 19.2 meV, and its mass is 0.48.", "Holes, at Γ: the conductivity mass is 0.32, and α uses ⟨√m⟩² = 0.45. Summed over the polar modes, α is 0.97, and with a mean phonon of 21 meV the length √(ħ/2mω) is 20.2 Å. The polaron is bound by 20.4 meV, and its mass is 0.42. With the band's anisotropy, the coupling is taken to add to the polaron's mass as α = 1.41 would in a round band. By direction and band, the masses run from about 0.13 to 1.1 or more, so one mass stands for them only roughly.", "With so narrow a calculated gap, ε∞ and a light band's mass can be far off, and the polarons' values with them."]}, "run_times": {"this_property": ["r²SCAN+rVV10 finite-difference Γ-point phonons with their ground state (5 atoms, 144 k-points): 35 s on 16 vCPUs (Intel Xeon).", "r²SCAN DFPT permittivity and Born charges with their ground state (5 atoms, 144 k-points, 486-point k-mesh for the density and further k-points of its own for the field's response): 14 s on 16 vCPUs (AMD EPYC).", "r²SCAN+rVV10 single point with band energies, 2 runs (5 atoms, 144 k-points): 11 s (bands at 56 k-points) and 12 s (bands at 70 k-points) on 4 vCPUs (Intel Xeon).", "Together these used 15 vCPU-minutes."]}}